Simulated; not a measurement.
{"property": "how strain changes a hop's barrier", "host": "zinc-blende AlAs", "formula": "AlAs", "defect": "an interstitial Ag", "symbol": "Ag_i", "method": "Plane-wave PAW DFT, in a supercell of 256 sites with one k-point away from Γ, Gaussian smearing of 0.01 eV and no symmetry, at 0 K and without vibrations, dispersion or spin–orbit coupling. The starts are the lowest form and the highest saddle of the lowest path for long-range travel that a search with elastic bands had found in r²SCAN, without strain and with an older build. r²SCAN relaxed the atoms to 0.005 eV/Å without strain, and to 0.01 at each strain of the series. The saddle, to twice those forces, came from a minimum-mode search that tested its curvature and order once but not its ends, and was mostly followed by relaxations across that mode and our own Newton steps along it. HSE06 and PBEsol each moved the atoms again, without strain. Each method has its own lattice and elastic constants, and its cutoff's middle is 450 eV in r²SCAN, 390 eV in HSE06 and 390 eV in PBEsol. Each relaxed cell was searched for lower electronic states. A strained one starts from the unstrained structure and magnetic order, so another form may come lower under strain. Dipoles come from the stress less the perfect supercell's, averaged over the defect's own symmetry. Charged formation energies have Kumagai and Oba's correction, with r²SCAN's static permittivity and its slope in the strain. Their dipoles take the band edge's own slope, in place of the program's estimated offset. A barrier is a plain difference of energies.", "known_error": "This kind missed its check against measurements. The main methods missed five measured migration volumes, all small, by 93% of their mean size on average. Only one was in a host with a gap, germanium, where r²SCAN has the right sign but over twice the size. No saddle's anisotropy was checked. A migration volume can depend on the supercell's size, mostly in oxides and Ge. In r²SCAN a larger supercell changed 13 of 77 migration volumes by over 10% and 0.5 Å³, with a median of 19% among those. Ten of them were among the 32 in oxides, and two among the five in Ge.", "definitions": "Strain and stress are positive in tension. The conventional cell's a lies along x and its b in the plane of x and y, and tensors are listed as xx, yy, zz, yz, xz and xy. The elastic dipole is minus the formation energy's slope in the strain, with the atoms' chemical potentials fixed. The relaxation volume is that energy's slope in the pressure, where 1 Å³ is 6.24 meV/GPa. It's the crystal's change of volume at a fixed number of sites. An atom's listed neighbours are only its nearest, and may leave out bonds that are over about a tenth longer. A charged defect's values depend on where its electrons go, and have the Fermi level tied to the valence band's top unless they name the conduction band. Where a strain splits either edge, dipoles and slopes take its mean. The barrier is the saddle's energy over the lowest form's, which needn't lie beside it, and leaves out the defect's formation. The migration dipole is the saddle's less the mean over the lowest form's orientations, and a positive migration volume means that pressure raises the barrier. Under biaxial strain the crystal is a film on the named plane with a free face, and under uniaxial stress a bar along the named direction with free sides, both by linear elasticity. Slopes are for the printed orientation under each equivalent plane or direction. The series takes at each sign the one that lowers the energy most, as if the defect could turn, and does so for the form and the saddle separately, so it gives the easiest copy of this hop, which needn't be enough for long-range travel. The barrier's slopes hold only while a strain splits the lowest form's orientations by less than kT.", "notes": ["Another form lay within 0.15 eV of the lowest, and could fall below it under strain.", "This charge needn't be the stable one at a given Fermi level."], "host_crystal": {"space_group": "F-43m", "a_b_c_Å": {"r²SCAN": [5.679, 5.679, 5.679], "HSE06": [5.683, 5.683, 5.683], "PBEsol": [5.674, 5.674, 5.674]}, "volume_per_atom_Å3": {"r²SCAN": 22.89, "HSE06": 22.94, "PBEsol": 22.84}, "bulk_modulus_GPa": {"r²SCAN": 76, "HSE06": 76, "PBEsol": 72}, "elastic_constants_in_r²SCAN_GPa": {"C11": 116, "C12": 55, "C44": 58}, "band_gap_eV": {"r²SCAN": 1.81, "HSE06": 2.09, "PBEsol": 1.34}, "gap_under_pressure_meV_per_GPa": {"r²SCAN": -19.6, "HSE06": -21.4, "PBEsol": -23.3}}, "lowest_form": {"charge": 1, "net_spin_μB": 0, "structure_in_r²SCAN": {"point_group_within_0.04_Å": "-43m", "in_words": "One Ag lies between the sites, with 4 Al at 2.61 Å and 6 As at 2.88 Å.", "nearest_atoms_Å": ["Ag 0.00 0.00 0.00", "Al 1.51 -1.51 1.51", "Al -1.51 1.51 1.51", "Al -1.51 -1.51 -1.51", "Al 1.51 1.51 -1.51", "As 2.88 0.00 0.00", "As 0.00 2.88 0.00", "As 0.00 0.00 -2.88", "As -2.88 0.00 0.00", "As 0.00 -2.88 0.00", "As 0.00 0.00 2.88"]}, "Bader_charges_and_volumes_in_r²SCAN": "Ag -0.08 e and 18.2 Å³; the perfect host's Al +2.11 e and 7.2 Å³; the perfect host's As -2.11 e and 38.6 Å³", "elastic_dipole_eV": {"r²SCAN": [6.5, 6.5, 6.5, 0.0, 0.0, 0.0], "HSE06": [6.4, 6.4, 6.4, 0.0, 0.0, 0.0], "PBEsol": [5.9, 5.9, 5.9, 0.0, 0.0, 0.0]}, "relaxation_volume_Å3": {"r²SCAN": 13.8, "HSE06": 13.6, "PBEsol": 13.0}, "relaxation_volume_with_the_Fermi_level_at_the_conduction_band_Å3": {"r²SCAN": 10.7, "HSE06": 10.2, "PBEsol": 9.3}}, "saddle": {"charge": 1, "net_spin_μB": 0, "structure_in_r²SCAN": {"point_group_within_0.04_Å": "3m", "in_words": "One Ag lies between the sites, with 3 As at 2.52 Å and 3 Al at 2.56 Å.", "nearest_atoms_Å": ["Ag 0.00 0.00 0.00", "As 2.25 -0.80 -0.80", "As -0.80 2.25 -0.80", "As -0.80 -0.80 2.25", "Al -2.33 0.74 0.74", "Al 0.74 -2.33 0.74", "Al 0.74 0.74 -2.33"]}, "Bader_charges_and_volumes_in_r²SCAN": "Ag -0.30 e and 20.3 Å³", "elastic_dipole_eV": {"r²SCAN": [8.6, 8.6, 8.6, -1.2, -1.2, -1.2], "HSE06": [8.5, 8.5, 8.5, -1.2, -1.2, -1.2], "PBEsol": [7.8, 7.8, 7.8, -1.0, -1.0, -1.0]}, "relaxation_volume_Å3": {"r²SCAN": 18.2, "HSE06": 18.0, "PBEsol": 17.4}, "relaxation_volume_with_the_Fermi_level_at_the_conduction_band_Å3": {"r²SCAN": 15.1, "HSE06": 14.5, "PBEsol": 13.6}}, "hop": {"largest_moves_between_its_ends": "Ag by (-1.4, -1.4, -1.4) Å", "barrier_eV": {"r²SCAN": 0.29, "HSE06": 0.33, "PBEsol": 0.31}, "migration_dipole_eV": {"r²SCAN": [2.1, 2.1, 2.1, -1.2, -1.2, -1.2], "HSE06": [2.1, 2.1, 2.1, -1.2, -1.2, -1.2], "PBEsol": [2.0, 2.0, 2.0, -1.0, -1.0, -1.0]}, "migration_volume_Å3": {"r²SCAN": 4.4, "HSE06": 4.4, "PBEsol": 4.4}, "slopes_of_the_barrier": {"meV_per_%_of_biaxial_strain": {"(0 0 1), (0 1 0), (1 0 0)": {"r²SCAN": -22, "HSE06": -22, "PBEsol": -20}}, "meV_per_%_of_strain_under_uniaxial_stress": {"[1 1 0], [0 1 1], [1 0 1]": {"r²SCAN": 1, "HSE06": 2, "PBEsol": 1}, "[1 -1 0], [1 0 -1], [0 1 -1]": {"r²SCAN": -23, "HSE06": -23, "PBEsol": -20}}}, "classical_rates_with_an_assumed_prefactor_of_1e13_per_s": {"at_400_°C": {"log10_of_hops_per_s": {"r²SCAN": 10.8, "HSE06": 10.5, "PBEsol": 10.7}, "factor_at_1_GPa_of_pressure": {"r²SCAN": 0.62, "HSE06": 0.62, "PBEsol": 0.63}, "range_of_the_methods_in_decades": 0.3}}}, "agreement_of_the_methods": "Each of the defect's volumes and slopes has 3 methods. Of the 7 that aren't close to zero, they agree on every sign, and their range is a median 10% of the largest size.", "series_in_r²SCAN": {"hydrostatic_pressure": {"volume_change_%": [-1.5, 0.0, 1.5], "pressure_GPa": [1.17, 0.0, -1.1], "lowest_form": {"mean_distance_from_Ag_to_its_4_nearest_Al_Å": [2.605, 2.614, 2.624]}, "saddle": {"mean_distance_from_Ag_to_its_3_nearest_As_Å": [2.512, 2.52, 2.529]}, "barrier_eV": [0.323, 0.291, 0.26]}, "biaxial_strain_on_(0 0 1)_unless_another_is_named": {"strain_%": [-2.0, -1.0, 0.0, 1.0, 2.0], "stress_GPa": [-2.55, -1.23, 0.0, 1.15, 2.24], "volume_change_per_unit_strain": 1.05, "lowest_form": {"mean_distance_from_Ag_to_its_4_nearest_Al_Å": [2.601, 2.608, 2.614, 2.621, 2.628]}, "saddle": {"mean_distance_from_Ag_to_its_3_nearest_As_Å": [2.509, 2.514, 2.52, 2.526, 2.532]}, "barrier_eV": [0.341, 0.315, 0.291, 0.271, 0.256]}, "uniaxial_stress_along_[1 1 0]_unless_another_is_named": {"strain_%": [-1.0, 0.0, 1.0], "stress_GPa": [-1.2, 0.0, 1.15], "volume_change_per_unit_strain": 0.52, "lowest_form": {"mean_distance_from_Ag_to_its_4_nearest_Al_Å": [2.611, 2.614, 2.618]}, "saddle": {"direction": ["[1 1 0]", null, "[1 -1 0]"], "mean_distance_from_Ag_to_its_3_nearest_As_Å": [2.519, 2.52, 2.525]}, "barrier_eV": [0.29, 0.291, 0.27]}}, "run_times": ["r²SCAN relaxation and search for lower states of the perfect supercell, in the DFT code (256 atoms): 180 s on 32 vCPUs (AMD EPYC).", "r²SCAN relaxation and search for lower states, in the DFT code (257 atoms): 399 s on 32 vCPUs (AMD EPYC 9755).", "r²SCAN relaxations and searches for lower states under strain of the perfect supercell, in the DFT code, 4 runs (256 atoms): 453 to 918 s each on 32 vCPUs (AMD EPYC).", "r²SCAN relaxations and searches for lower states under strain, in the DFT code (257 atoms): 2,994 s on 32 vCPUs (Intel Xeon 6975P-C).", "r²SCAN saddle search and search for lower states, in the DFT code (257 atoms): 1,455 s on 32 vCPUs (AMD EPYC 9755).", "r²SCAN saddle searches and searches for lower states under strain, in the DFT code (257 atoms): 3,938 s on 32 vCPUs (AMD EPYC 9755).", "HSE06 relaxation and search for lower states of the perfect supercell, in the DFT code (256 atoms): 62 s on one H200.", "HSE06 relaxation and search for lower states, in the DFT code (257 atoms): 72 s on one H100.", "HSE06 saddle search and search for lower states, in the DFT code (257 atoms): 70 s on one H100.", "PBEsol relaxation and search for lower states of the perfect supercell, in the DFT code (256 atoms): 256 s on 16 vCPUs (AMD EPYC).", "PBEsol relaxation and search for lower states, in the DFT code (257 atoms): 457 s on 16 vCPUs (AMD EPYC 9755).", "PBEsol saddle search and search for lower states, in the DFT code (257 atoms): 522 s on 16 vCPUs (AMD EPYC 9755)."]}